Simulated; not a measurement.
{"material": "ZrO2 with Ga on 6.25% of the cation sites and F on 3.12% of the anion sites, stress-free", "series": ["Fluorite oxides with 2 Ga on cation sites and 2 F on anion sites, in a cell of 32 formula units, stress-free: the host changes", "ZrO2 with 2 X on cation sites and 2 F on anion sites, in a cell of 32 formula units, stress-free: the element X changes", "ZrO2 with n Ga on cation sites and n F on anion sites, in a cell of 32 formula units, stress-free: the number n changes"], "method": "Plane-wave PAW DFT in our DFT code, with static nuclei, in a neutral periodic cell of 32 formula units, Zr30Ga2O62F2. Structures were searched with the learned potential PET-MAD, which also proposed the steps, and relaxed on r²SCAN+rVV10's forces at the k-point (¼, ¼, ¼). Values in r²SCAN, PBEsol and LDA are each relaxed again in that functional, on its own lattice, and HSE06's are single points on the r²SCAN+rVV10 structures. Energies, gaps and charges are taken on four k-points that include Γ, after a search for lower electronic states, which also tries spin in the main method, and in the others if the gap is narrow. A gap is between the last filled and the first empty level there, a defect's included. The smooth cutoff is centred at 570 eV, or 510 eV in HSE06. The cell's edges are free and its angles held, but for the monoclinic phase's own. The polar phase's long axis is a, its polar and spacer layers alternate along b, and its polar axis is c. Space groups are those of the pure oxides. Each phase was tested for a plateau by relaxing its atoms further, towards 0.001 eV/Å, and then its cell if they moved, and any fall of over 0.5 meV per formula unit was kept. The cations are in one fixed quasi-random arrangement. Coordinations are Hoppe's effective ones, with their weighted bond lengths. PET-MAD tried each compensating vacancy or guest anion on each site in turn, separately in each stress-free phase. The search for the tetragonal phase leans against forms in which Hf and Zr lose their eighth bond, and of two searches for a sevenfold phase, one that keeps it whole is preferred to one that half collapses. Two cells' levels are lined up by the mean electrostatic potential at their O atoms. There is no vibrational, surface or interface energy.", "known_errors": ["The checks against measurements give mean differences, for r²SCAN+rVV10 unless another method is named. Our marks were set beforehand. A value's is in brackets, and changes between compositions or stresses have to be within 50% of their size, with 80% going the right way.", "The polar phase's lattice constants, against measured ones of HfO2 with Ce, Y or Zr and of ZrO2: 0.6% off on 16 values (mark 1%). This met our marks.", "The HSE06 gap, against a film of Hf0.5Zr0.5O2: 6% too high on 1 value (mark 10%). This met our marks.", "The tetragonal phase's energy over the monoclinic's at 0 K, against the heats of that change in hot HfO2 and ZrO2: 28% too high on 2 values (mark 30%); the change is 98% off. This missed our marks.", "Whether the dopants with which one lab found a high remanent polarisation (Y, La, Sr, Ba, Nd, Sm and Er) favour polar over monoclinic HfO2, at 6.25%, more than those with a low one (Al, Ga, In, Mg, Co and Ni): 42 of 42 pairs go the right way. This met our marks. The order within either group wasn't tested.", "Which way HfO2's phases move with more Y, Sr, Ba, Mg or Ce, against experiment: 5 of 6 go the right way. This met our marks. The wrong one is Mg's.", "Other dopants weren't checked, nor the effects of vacancies or strain.", "VASP's r²SCAN+rVV10 differs by 6% on 23 energies (of 36 meV per formula unit on average).", "In undoped crystals, on 33 energies (of 47 meV per formula unit on average), the differences from the RPA are 6% for r²SCAN+rVV10, 33% for r²SCAN, 13% for PBEsol, 35% for LDA and 50% for HSE06.", "A doped cell's stress-free phases are searched twice, the second time harder. So a lower form may remain.", "Another quasi-random arrangement of the dopants changed 84 energies between phases by 24% on average, and 28 meV per formula unit at most."], "energy_over_the_polar_phase_meV_per_formula_unit": {"monoclinic (P2₁/c)": {"r²SCAN+rVV10": -25.5, "r²SCAN": -41.5, "PBEsol": -43.0, "LDA": -28.8, "HSE06": -55.2, "methods_agree_on_the_sign": "yes"}, "antipolar orthorhombic (Pbca)": {"r²SCAN+rVV10": 1.6, "r²SCAN": 7.9, "PBEsol": 3.1, "LDA": 0.6, "HSE06": 12.0, "methods_agree_on_the_sign": "too close to tell"}, "tetragonal (P4₂/nmc)": {"r²SCAN+rVV10": 5.3, "r²SCAN": 7.4, "PBEsol": 7.3, "LDA": -6.7, "HSE06": 11.4, "methods_agree_on_the_sign": "no"}}, "lowest_of_these": {"r²SCAN+rVV10": "monoclinic", "r²SCAN": "monoclinic", "PBEsol": "monoclinic", "LDA": "monoclinic", "HSE06": "monoclinic"}, "r²SCAN+rVV10_over_the_polar_phase_in_two_other_quasi_random_arrangements_searched_once_meV_per_formula_unit": [{"monoclinic": -29.8, "antipolar": -10.8, "tetragonal": 11.4}, {"monoclinic": -29.9, "antipolar": -0.8, "tetragonal": 2.1}], "changes": {"from": "ZrO2, stress-free", "the monoclinic (P2₁/c) phase's energy over the polar phase's, in meV per formula unit": {"r²SCAN+rVV10": 8.7, "r²SCAN": 8.9, "PBEsol": 9.7, "LDA": 10.7, "HSE06": 7.5, "methods_agree_on_the_sign": "yes"}, "the antipolar orthorhombic (Pbca) phase's energy over the polar phase's, in meV per formula unit": {"r²SCAN+rVV10": 15.4, "r²SCAN": 17.9, "PBEsol": 14.3, "LDA": 13.8, "HSE06": 19.4, "methods_agree_on_the_sign": "yes"}, "the tetragonal (P4₂/nmc) phase's energy over the polar phase's, in meV per formula unit": {"r²SCAN+rVV10": -21.5, "r²SCAN": -23.0, "PBEsol": -18.7, "LDA": -16.8, "HSE06": -20.3, "methods_agree_on_the_sign": "yes"}, "the polar phase's gap, in eV": {"r²SCAN+rVV10": 0.05, "r²SCAN": 0.06, "PBEsol": 0.04, "LDA": 0.01, "HSE06": 0.06, "methods_agree_on_the_sign": "too close to tell"}, "the polar phase's last filled and first empty levels, in eV": {"HSE06": [-0.02, 0.05]}}, "phases": {"polar orthorhombic (Pca2₁)": {"search": "PET-MAD relaxed 171 starts, of which 171 kept this phase, and r²SCAN+rVV10 refined 18.", "r²SCAN+rVV10": {"a_b_c_A": [5.282, 5.051, 5.074], "volume_per_cation_site_A3": 33.84, "by_element": {"Ga": {"coordination": 4.6, "bond_A": 1.958, "bader_charge_e": 2.01}, "Zr": {"coordination": 6.6, "bond_A": 2.14, "bader_charge_e": 2.69}, "O": {"coordination": 3.3, "bond_A": 2.128, "bader_charge_e": -1.34}, "F": {"coordination": 2.7, "bond_A": 2.182, "bader_charge_e": -0.8}}, "mean_anion_shifts_from_fluorite_A": {"tetragonal_along_a": 0.373, "polar_along_c": 0.253, "antipolar_along_c": 0.253}, "rms_shift_from_the_pure_phase_A": 0.11}, "r²SCAN": {"a_b_c_A": [5.302, 5.063, 5.087]}, "PBEsol": {"a_b_c_A": [5.267, 5.043, 5.063]}, "LDA": {"a_b_c_A": [5.218, 5.007, 5.024]}, "gap_eV": {"r²SCAN+rVV10": 4.45, "r²SCAN": 4.46, "PBEsol": 3.91, "LDA": 3.91, "HSE06": 5.58}, "lowest_sites_found": [{"what": "F", "bonded_sites": ["Ga", "Zr", "Zr"], "nearest_dopant_A": 2.1}, {"what": "F", "bonded_sites": ["Ga", "Zr", "Zr"], "nearest_dopant_A": 2.1}]}, "monoclinic (P2₁/c)": {"search": "PET-MAD relaxed 171 starts, of which 171 kept this phase, and r²SCAN+rVV10 refined 18.", "r²SCAN+rVV10": {"a_b_c_A": [5.335, 5.136, 5.18], "angles_deg": [90.0, 90.0, 99.0], "volume_per_cation_site_A3": 35.04, "by_element": {"Ga": {"coordination": 5.6, "bond_A": 1.998, "bader_charge_e": 2.03}, "Zr": {"coordination": 6.6, "bond_A": 2.136, "bader_charge_e": 2.68}, "O": {"coordination": 3.4, "bond_A": 2.127, "bader_charge_e": -1.34}, "F": {"coordination": 3.0, "bond_A": 2.233, "bader_charge_e": -0.81}}}, "r²SCAN": {"a_b_c_A": [5.356, 5.152, 5.184], "angles_deg": [90.0, 90.0, 99.1]}, "PBEsol": {"a_b_c_A": [5.314, 5.126, 5.182], "angles_deg": [90.0, 90.0, 99.3]}, "LDA": {"a_b_c_A": [5.264, 5.086, 5.148], "angles_deg": [90.0, 90.0, 99.4]}, "gap_eV": {"r²SCAN+rVV10": 4.16, "r²SCAN": 4.2, "PBEsol": 3.57, "LDA": 3.56, "HSE06": 5.24}, "last_filled_and_first_empty_levels'_shifts_from_the_polar_phase_eV": {"HSE06": [0.01, -0.33]}, "lowest_sites_found": [{"what": "F", "bonded_sites": ["Ga", "Zr", "Zr"], "nearest_dopant_A": 2.0}, {"what": "F", "bonded_sites": ["Ga", "Zr", "Zr"], "nearest_dopant_A": 2.0}]}, "antipolar orthorhombic (Pbca)": {"search": "PET-MAD relaxed 171 starts, of which 171 kept this phase, and r²SCAN+rVV10 refined 18.", "r²SCAN+rVV10": {"a_b_c_A": [5.246, 5.017, 5.081], "volume_per_cation_site_A3": 33.43, "by_element": {"Ga": {"coordination": 5.5, "bond_A": 2.02, "bader_charge_e": 2.01}, "Zr": {"coordination": 6.8, "bond_A": 2.147, "bader_charge_e": 2.69}, "O": {"coordination": 3.4, "bond_A": 2.136, "bader_charge_e": -1.34}, "F": {"coordination": 2.4, "bond_A": 2.185, "bader_charge_e": -0.8}}}, "r²SCAN": {"a_b_c_A": [5.256, 5.03, 5.095]}, "PBEsol": {"a_b_c_A": [5.236, 5.008, 5.07]}, "LDA": {"a_b_c_A": [5.197, 4.971, 5.029]}, "gap_eV": {"r²SCAN+rVV10": 4.15, "r²SCAN": 4.14, "PBEsol": 3.63, "LDA": 3.64, "HSE06": 5.29}, "last_filled_and_first_empty_levels'_shifts_from_the_polar_phase_eV": {"HSE06": [0.03, -0.26]}, "lowest_sites_found": [{"what": "F", "bonded_sites": ["Ga", "Zr", "Zr"], "nearest_dopant_A": 2.1}, {"what": "F", "bonded_sites": ["Ga", "Zr", "Zr"], "nearest_dopant_A": 2.2}]}, "tetragonal (P4₂/nmc)": {"search": "PET-MAD relaxed 171 starts, of which 171 kept this phase, and r²SCAN+rVV10 refined 18.", "r²SCAN+rVV10": {"a_b_c_A": [5.22, 5.076, 5.077], "volume_per_cation_site_A3": 33.63, "by_element": {"Ga": {"coordination": 4.0, "bond_A": 1.887, "bader_charge_e": 2.0}, "Zr": {"coordination": 6.4, "bond_A": 2.141, "bader_charge_e": 2.7}, "O": {"coordination": 3.1, "bond_A": 2.121, "bader_charge_e": -1.34}, "F": {"coordination": 3.1, "bond_A": 2.231, "bader_charge_e": -0.81}}, "rms_shift_from_the_pure_phase_A": 0.16, "share_of_Hf_and_Zr_with_eight_bonds_of_those_that_vacancies_allow": 0.87}, "r²SCAN": {"a_b_c_A": [5.254, 5.091, 5.093]}, "PBEsol": {"a_b_c_A": [5.2, 5.066, 5.067]}, "LDA": {"a_b_c_A": [5.119, 5.024, 5.028]}, "gap_eV": {"r²SCAN+rVV10": 4.66, "r²SCAN": 4.7, "PBEsol": 4.11, "LDA": 4.06, "HSE06": 5.81}, "last_filled_and_first_empty_levels'_shifts_from_the_polar_phase_eV": {"HSE06": [-0.15, 0.07]}, "lowest_sites_found": [{"what": "F", "bonded_sites": ["Ga", "Zr", "Zr", "Zr"], "nearest_dopant_A": 2.4}, {"what": "F", "bonded_sites": ["Ga", "Zr", "Zr", "Zr"], "nearest_dopant_A": 2.4}]}, "non-polar orthorhombic (Pbcn)": {"search": "PET-MAD relaxed 203 starts, of which 164 kept this phase, and r²SCAN+rVV10 refined 18.", "not_found": "In r²SCAN+rVV10 it relaxed to a structure nearer to the tetragonal phase. It ended 0.14 Å rms from the pure tetragonal phase, with 0 atoms over 0.7 Å from its sites, and 7% of the way to the antipolar phase. That end lies at +14.1 meV per formula unit from the polar phase."}}, "r²SCAN+rVV10_structure_of_the_polar_phase": {"cell_A": [[10.564, 0.0, 0.0], [0.0, 10.102, 0.0], [0.0, 0.0, 10.148]], "fractional_positions": {"Ga": "0.0079 0.0038 0.0091; 0.2428 0.5033 0.2656", "Zr": "0.0142 0.0069 0.5021; 0.9798 0.2271 0.2493; 0.9840 0.2384 0.7562; 0.0165 0.5123 0.9945; 0.0134 0.5073 0.4997; 0.9919 0.7431 0.2516; 0.9848 0.7471 0.7506; 0.2344 0.0085 0.2481; 0.2354 0.0119 0.7460; 0.2620 0.2452 0.0062; 0.2629 0.2448 0.4974; 0.2333 0.5084 0.7469; 0.2726 0.7264 0.0103; 0.2632 0.7396 0.4955; 0.5107 0.0084 0.9982; 0.5136 0.0094 0.4980; 0.4833 0.2471 0.2495; 0.4824 0.2450 0.7494; 0.5205 0.5087 0.9961; 0.5145 0.5091 0.4975; 0.4901 0.7425 0.2498; 0.4828 0.7434 0.7475; 0.7326 0.0068 0.2452; 0.7325 0.0104 0.7487; 0.7616 0.2426 0.9980; 0.7653 0.2432 0.4990; 0.7397 0.5066 0.2491; 0.7360 0.5114 0.7466; 0.7698 0.7487 0.0002; 0.7652 0.7428 0.4978", "O": "0.1353 0.1489 0.1334; 0.1119 0.1406 0.3795; 0.1357 0.1471 0.6298; 0.0997 0.1180 0.8848; 0.1800 0.4087 0.4187; 0.0667 0.4076 0.6758; 0.1776 0.4023 0.9212; 0.1540 0.6150 0.1352; 0.1122 0.6457 0.3811; 0.1344 0.6443 0.6282; 0.1175 0.6478 0.8806; 0.0742 0.9016 0.1589; 0.1797 0.9061 0.4212; 0.0703 0.9089 0.6752; 0.3844 0.1119 0.1265; 0.3623 0.1077 0.3754; 0.3833 0.1074 0.6257; 0.3552 0.1095 0.8773; 0.3147 0.3542 0.1801; 0.4325 0.3404 0.4299; 0.3169 0.3441 0.6745; 0.4319 0.3417 0.9293; 0.4054 0.6191 0.1165; 0.3626 0.6035 0.3658; 0.3836 0.6080 0.6208; 0.3659 0.6024 0.8729; 0.3208 0.8446 0.1749; 0.4312 0.8398 0.4274; 0.3155 0.8434 0.6749; 0.4297 0.8425 0.9238; 0.6342 0.1439 0.1236; 0.6133 0.1439 0.3730; 0.6338 0.1456 0.6237; 0.6049 0.1418 0.8741; 0.5717 0.4086 0.1759; 0.6818 0.4089 0.4271; 0.5669 0.4114 0.6781; 0.6850 0.4097 0.9229; 0.6482 0.6411 0.1240; 0.6160 0.6423 0.3737; 0.6345 0.6448 0.6225; 0.6167 0.6471 0.8730; 0.5684 0.9085 0.1738; 0.6801 0.9086 0.4250; 0.5657 0.9095 0.6759; 0.6818 0.9113 0.9286; 0.8865 0.0982 0.1156; 0.8635 0.1052 0.3708; 0.8856 0.1082 0.6223; 0.8485 0.1224 0.8655; 0.8210 0.3375 0.1773; 0.9314 0.3417 0.4213; 0.8191 0.3450 0.6736; 0.9331 0.3454 0.9293; 0.8978 0.6074 0.1267; 0.8652 0.6073 0.3754; 0.8850 0.6103 0.6254; 0.8681 0.6120 0.8759; 0.8198 0.8395 0.1810; 0.9319 0.8436 0.4252; 0.8184 0.8443 0.6755; 0.9360 0.8548 0.9256", "F": "0.0612 0.3979 0.1720; 0.1916 0.8952 0.9210"}}, "run_times": ["one phase's search with PET-MAD, and its r²SCAN+rVV10 relaxations in our DFT code, 20 runs (96 atoms): 644 to 3,604 s each on 8 vCPUs (AMD EPYC, Intel Xeon).", "tighter r²SCAN+rVV10 relaxations of the phases in our DFT code, 12 runs (96 atoms): 41 to 233 s each on 8 vCPUs (AMD EPYC, Intel Xeon).", "r²SCAN+rVV10 single points in our DFT code, with a search for lower electronic states and Bader charges (96 atoms): 2,043 s on 8 vCPUs (Intel Xeon).", "the phases, bands and saddle relaxed again in r²SCAN, in our DFT code, with steps from PET-MAD (96 atoms): 1,594 s on 8 vCPUs (Intel Xeon).", "tighter r²SCAN relaxations of the phases in our DFT code (96 atoms): 318 s on 8 vCPUs (Intel Xeon).", "r²SCAN single points in our DFT code, with a search for lower electronic states (96 atoms): 517 s on 8 vCPUs (AMD EPYC).", "the phases, bands and saddle relaxed again in PBEsol, in our DFT code, with steps from PET-MAD (96 atoms): 1,363 s on 8 vCPUs (Intel Xeon).", "tighter PBEsol relaxations of the phases in our DFT code (96 atoms): 159 s on 8 vCPUs (Intel Xeon).", "PBEsol single points in our DFT code, with a search for lower electronic states (96 atoms): 267 s on 8 vCPUs (Intel Xeon).", "the phases, bands and saddle relaxed again in LDA, in our DFT code, with steps from PET-MAD (96 atoms): 1,255 s on 8 vCPUs (Intel Xeon).", "tighter LDA relaxations of the phases in our DFT code (96 atoms): 183 s on 8 vCPUs (Intel Xeon).", "LDA single points in our DFT code, with a search for lower electronic states (96 atoms): 188 s on 8 vCPUs (Intel Xeon).", "HSE06 single points in our DFT code, with a search for lower electronic states (96 atoms): 2,020 s on 16 vCPUs (Intel Xeon).", "r²SCAN+rVV10 single points in our DFT code, with a search for lower electronic states, 2 runs (96 atoms): 119 to 130 s each on 16 vCPUs (Intel Xeon)."]}